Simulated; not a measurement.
{"material": "amorphous Ga₂₈Si₂₀Ge₈Se₄₄", "nominal_atomic_percent": {"Ga": 28.0, "Ge": 8.0, "Se": 44.0, "Si": 20.0}, "how_its_cells_were_made": "A learned potential (a NEP) cooled 6 melts of about 100 atoms (starting temperature 1200 K) at 0.7 K/ps, under 0.3 GPa, and another, PET-MAD, annealed them. VASP, in r²SCAN+rVV10 without spin, then relaxed each glass's atoms and volume at 0 K. The melts were cooled under a load, which was chosen to bring six trial glasses near their measured densities. So fast a quench leaves more disorder than a real glass has, and the composition may really crystallise or unmix.", "cell": "Number 4 of 6. One cell's values scatter about the glass's.", "atoms_in_the_cell": {"Ga": 28, "Ge": 8, "Se": 44, "Si": 20}, "structure": {"method": "A learned potential's quench, last relaxed in r²SCAN+rVV10 by our DFT code.", "cubic_cell_side_angstrom": 13.497, "positions_angstrom": {"Ga": [[6.69, 2.13, 7.77], [6.04, 9.71, 0.92], [3.49, 8.02, 12.73], [10.72, 6.42, 10.09], [8.04, 12.56, 3.04], [13.37, 6.3, 7.39], [4.51, 1.37, 8.51], [7.14, 12.34, 5.42], [0.81, 8.08, 6.19], [8.71, 9.66, 11.59], [6.53, 2.77, 1.23], [7.91, 8.51, 4.15], [10.44, 1.7, 6.22], [4.55, 8.46, 4.95], [11.57, 12.64, 12.49], [3.91, 10.43, 9.71], [2.65, 1.18, 7.07], [0.78, 10.51, 12.29], [11.35, 8.76, 3.55], [11.55, 7.05, 0.28], [9.08, 13.05, 9.53], [6.07, 5.55, 5.92], [11.35, 10.02, 9.02], [9.73, 6.05, 6.55], [0.59, 0.65, 2.01], [13.25, 12.78, 9.42], [4.28, 5.4, 9.58], [6.74, 5.89, 9.82]], "Ge": [[8.55, 7.18, 11.01], [0.32, 11.96, 2.95], [3.9, 5.35, 7.05], [8.23, 12.85, 13.15], [1.95, 11.29, 4.63], [2.21, 4.12, 12.73], [11.58, 9.32, 1.21], [0.84, 5.86, 11.47]], "Se": [[9.82, 3.08, 12.44], [1.86, 7.04, 0.76], [8.49, 0.4, 7.22], [11.62, 4.89, 1.43], [10.09, 2.0, 3.9], [6.7, 3.19, 5.37], [11.59, 0.7, 0.95], [7.55, 6.66, 7.44], [5.42, 8.78, 8.88], [4.38, 0.53, 3.86], [3.63, 2.99, 10.24], [12.29, 13.45, 6.04], [2.77, 7.11, 10.51], [0.48, 12.86, 11.74], [6.55, 0.28, 1.31], [8.92, 10.67, 9.3], [4.44, 3.79, 2.42], [8.01, 3.67, 9.29], [5.27, 12.47, 9.01], [2.83, 3.42, 5.82], [4.33, 11.07, 1.92], [11.13, 7.58, 7.92], [0.04, 7.63, 3.82], [11.06, 0.49, 10.38], [9.77, 6.93, 4.18], [8.95, 6.79, 13.42], [12.78, 4.52, 5.82], [6.02, 3.55, 12.49], [1.8, 10.87, 8.72], [7.79, 9.92, 6.13], [5.64, 7.53, 0.08], [6.09, 6.92, 3.86], [11.5, 4.1, 9.38], [7.33, 0.52, 11.03], [6.73, 10.93, 12.38], [0.69, 2.76, 3.14], [8.09, 4.18, 2.28], [10.92, 10.41, 5.25], [8.1, 10.03, 2.24], [2.58, 0.9, 0.66], [2.84, 6.86, 5.5], [0.59, 1.41, 8.29], [3.26, 10.4, 12.07], [0.33, 2.66, 11.87]], "Si": [[11.77, 12.2, 4.13], [5.54, 9.65, 6.76], [3.28, 9.71, 3.41], [3.28, 12.96, 5.59], [4.56, 2.68, 4.47], [9.54, 4.66, 0.61], [0.27, 10.3, 1.2], [5.09, 11.96, 6.74], [10.77, 10.35, 12.7], [1.51, 8.69, 2.29], [10.97, 3.97, 7.03], [0.26, 4.96, 9.32], [1.3, 2.95, 9.84], [7.83, 2.75, 11.42], [2.2, 3.0, 1.45], [12.52, 11.48, 7.48], [0.95, 10.41, 6.62], [10.31, 13.48, 2.82], [12.38, 7.18, 11.58], [12.39, 9.46, 11.2]]}}, "density": {"method": "The volume that VASP's r²SCAN+rVV10 gave after the learned potential's quench.", "known_error": "It was about 4% under the measured density in 32 chalcogenide glasses and films.", "g_per_cm3": 4.44}, "thermal_conductivity": {"method": "Calculated by the harmonic theory of Allen and Feldman, in r²SCAN+rVV10 without spin, by our plane-wave PAW DFT code. That relaxed the cell's atoms again at its volume, to 0.003 eV/Å, and found its force constants by perturbation theory, at 420 eV and Γ. They were interpolated to 4×4×4 wavevectors, with the long-ranged forces of the Born charges. A mode's diffusivity sums its couplings to the others by the heat flux, and we gave that sum's delta function a Gaussian's standard deviation of 0.53 meV, which is four spacings of the lower half of the modes. The modes have Bose–Einstein statistics, and the structure is frozen at every temperature. Anharmonicity, the long free paths of sound waves, any electrons' heat and a film's interfaces are left out.", "known_error": "It usually reads low, and it failed its check on changes. For about 35 chalcogenide glasses and films at room temperature, it gave a median of about 0.75 of the measured value, and 0.6 to 1.15 for eight in ten. Most bulk selenides read about 0.7, as did Ge₂Sb₂Te₅, the best-measured film, while one laboratory's films and two Te-rich glasses mostly read high. It followed the changes among bulk Ge–Ga–Se glasses, but among like tellurides it did worse than assuming none. Other temperatures are unchecked, and many such glasses soften or crystallise below 600 K.", "at_300_k_w_per_m_k": 0.262, "along_x_y_and_z_at_300_k_w_per_m_k": [0.254, 0.262, 0.27], "by_temperature_w_per_m_k": {"100 K": 0.223, "150 K": 0.245, "200 K": 0.254, "250 K": 0.259, "300 K": 0.262, "400 K": 0.265, "500 K": 0.266, "600 K": 0.267}}, "dielectric_response": {"method": "Perturbation theory in r²SCAN+rVV10 by our DFT code, on one shifted k-point, with the ions' part from the harmonic modes at Γ. One soft mode can dominate that part in a cell.", "known_error": "These weren't checked against measurements, and defect levels in a quenched cell's gap can inflate them. In 99 chalcogenide cells the electronic constant was a median 6% above that of a method in VASP, and the static one 9%. In this cell, the program warned that the k-points may be too few for this response.", "electronic_dielectric_constant": 9.84, "static_dielectric_constant": 14.6, "mean_born_charges_e": {"Ga": 2.11, "Ge": 0.56, "Se": -1.89, "Si": 0.98}}, "run_times": ["r²SCAN+rVV10 relaxation, perturbation theory with a field and Allen–Feldman sums in our DFT code (100 atoms): 2,395 s on 16 vCPUs (AMD EPYC)."]}